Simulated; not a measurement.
{"material": "P6₃/mcm Hf₅Ge₃(0001) on P6/mmm AlB₂(0001)", "family": "joints between two conductors", "design": {"substrate": "AlB2", "film": "Hf5Ge3", "fit": 1}, "method": "One abrupt interface between two stoichiometric slabs in vacuum, at 0 K, with the film strained to the substrate. Indices are on the axes of each space group's standard setting. Each crystal was relaxed beforehand in r²SCAN+rVV10 in VASP. The learned potential PET-MAD ranked its faces and endings, and with D3 chose the arrangement, and but for magnetic metals and some other magnets set the film's thinning and inner displacements and each slab's far face, which DFT holds as they are. r²SCAN+rVV10 in our DFT code (PAW, 480 eV, dipole correction) relaxed up to 6 Å on each side of the interface, and the same atoms of each slab alone, for up to three pairs of endings. The values are those of the pair with the highest work of separation less the cost of its two cuts, which is the potential's less what the bare slabs gain in DFT.", "check_against_measurements": {"summary": "The works were compared with published values for 30 pairs. The 6 pairs of solid elements, whose values rest on estimated surface energies, were 0.27 J/m² off (root mean square), but the 24 of a metal on a carbide, nitride or boride, mostly measured as liquid drops and then raised by 28% (the median by which the solid metals' calculated surface energies exceed their liquids' measured surface tensions), were 1.3 J/m² too high on average, and their differences hardly beat predicting none (1.15 against 1.26 J/m²). The work functions of 41 faces, nearly all of elements, were 0.31 eV off, and 0.11 eV too low on average. Works between other compounds, and the distance, are unchecked. About a fifth of the library was added after this comparison: most of its magnets, ordered alloys and semimetals, every crystal of over 24 atoms, and those with Pr, Nd or a noble gas.", "properties": {"work of separation": {"bar": "missed, with an error in a change of 1.18 J/m², against a bar of 0.45 and 1.44 for predicting no change", "least_change_taken_as_resolved": "1.45 J/m²"}, "contact potential": {"bar": "missed, with an error in a change of 0.41 eV, against a bar of 0.30 and 0.82 for predicting no change", "least_change_taken_as_resolved": "0.45 eV"}}}, "warnings": ["Nothing tests how far the two crystals would react in time, or whether this interface could be grown. Other faces, endings or oxygen contents can give very different values."], "caution": "Some of these results are doubtful; see the notes after them.", "substrate": {"formula": "AlB2", "space_group": "P6/mmm", "lattice_lengths_A": [2.988, 2.988, 3.265], "face": "(0001)", "cells_in_the_ending": 1, "outer_planes_before_relaxing": "B₂, Al at 1.6 Å", "on_the_relaxed_bare_face": "each element's outermost atom lies at a depth of 0.0 Å for B and 1.5 Å for Al", "bare_work_function_eV": 6.06}, "film": {"formula": "Hf5Ge3", "space_group": "P6_3/mcm", "lattice_lengths_A": [7.929, 7.929, 5.502], "face": "(0001)", "cells_in_the_ending": 1, "outer_planes_before_relaxing": "Hf₂, Hf₃Ge₃ at 1.4 Å, Hf₂ at 2.8 Å", "on_the_relaxed_bare_face": "each element's outermost atom lies at a depth of 0.0 Å for Hf and 1.2 Å for Ge", "note": "The lattice lengths are the unstrained crystal's, and the bare levels the strained film's.", "bare_work_function_eV": 3.23}, "fit": "1 cell of Hf₅Ge₃(0001) on 7 of AlB₂(0001), with [2-1-10] along [5-4-10], in 54.1 Å² and 124 atoms; the film is strained by −0.3% and −0.3% in the plane and +0.2% along its normal", "values": {"work_of_separation_J_per_m2": 4.18, "shortest_distance_across_A": 2.33, "contact_potential_eV": -2.83}, "standard_errors": {}, "definitions": {"work_of_separation_J_per_m2": "The energy to part the interface into two relaxed slabs, with the film still strained.", "shortest_distance_across_A": "The shortest distance between an atom of the substrate and one of the film.", "contact_potential_eV": "The film's work function less the substrate's, on the bare faces that join."}, "search": ["the learned potential PET-MAD, with D3's dispersion, relaxed 64 placings of 6 pairs of endings, and has a work of separation of 4.33 J/m² for this one", "AlB₂ ends, before relaxing and in one cell of its face, in B₂, Al at 1.6 Å", "Hf₅Ge₃ ends, before relaxing and in one cell of its face, in Hf₂, Hf₃Ge₃ at 1.4 Å, Hf₂ at 2.8 Å"], "other_endings": ["in the same DFT with Hf₅Ge₃ ending in Hf, Hf₃Ge₃ at 1.4 Å, Hf₂ at 2.8 Å (the cut goes through a plane of Hf₂, and leaves it partly filled, with Hf), which ranks 0.66 J/m² behind: contact potential −2.80 eV and work of separation 3.57 J/m², with a bare work function of 3.26 eV for Hf₅Ge₃ and Hf–B nearest across (its joined cell's furthest atom, of Hf, moved 0.90 Å)", "in the same DFT with AlB₂ ending in Al, B₂ at 1.6 Å and Hf₅Ge₃ ending in Hf, Hf₃Ge₃ at 1.4 Å, Hf₂ at 2.8 Å (the cut goes through a plane of Hf₂, and leaves it partly filled, with Hf), which ranks 1.42 J/m² behind: contact potential −0.94 eV and work of separation 2.85 J/m², with a bare work function of 4.20 eV for AlB₂, a bare work function of 3.26 eV for Hf₅Ge₃ and Hf–B nearest across (its joined cell's furthest atom, of Al, moved 1.49 Å; less sure, for a rearranged joined cell, a rearranged bare slab and the start of a reaction or of mixing)"], "bonding": "shortest distance across 2.33 Å (Hf–B, the film's atom first); contacts within 1.17 times their covalent radii and 0.7 Å of both atoms' shortest: Hf–B 51.7 per nm² at 2.33–2.81 Å", "structure": {"cell_A": [[-1.494, 7.764, 0.0], [-5.977, -5.176, 0.0], [0.0, 0.0, 40.32]], "symbols": "Al B B Al B B Al B B Al B B Al B B Al B B Al B B Al B B Al B B Al B B Al B B Al B B Al B B Al B B Al B B Al B B Al B B Al B B Al B B Al B B Al B B Al B B Al B B Al B B Al B B Al B B Al B B Al B B Hf Hf Hf Ge Ge Ge Hf Hf Hf Hf Hf Ge Ge Ge Hf Hf Hf Hf Hf Ge Ge Ge Hf Hf Hf Hf Hf Ge Ge Ge Hf Hf Hf Hf Hf Ge Ge Ge Hf Hf", "substrate_atoms": 84, "positions_from_the_learned_potential_A": [[-4.48, -2.58, 7.34], [-4.48, -0.86, 9.12], [-2.98, -1.72, 9.12], [-4.48, -2.58, 10.71], [-4.48, -0.86, 12.34], [-2.99, -1.73, 12.34], [-4.48, -2.59, 13.97], [-4.48, -0.87, 15.58], [-2.98, -1.73, 15.58], [-4.47, -2.6, 17.25], [-4.49, -0.86, 18.78], [-2.97, -1.7, 18.85], [-5.97, 0.01, 7.34], [-5.97, 1.73, 9.12], [-4.48, 0.87, 9.12], [-5.98, 0.0, 10.71], [-5.98, 1.73, 12.34], [-4.48, 0.86, 12.34], [-5.98, 0.0, 13.97], [-5.97, 1.72, 15.58], [-4.48, 0.86, 15.58], [-5.98, -0.0, 17.21], [-5.98, 1.75, 18.79], [-4.51, 0.87, 18.79], [-2.98, 0.01, 7.34], [-2.98, 1.73, 9.12], [-1.49, 0.87, 9.12], [-2.99, 0.0, 10.71], [-2.99, 1.73, 12.34], [-1.49, 0.86, 12.34], [-2.99, 0.0, 13.97], [-2.98, 1.72, 15.57], [-1.49, 0.86, 15.57], [-3.01, -0.02, 17.25], [-3.01, 1.7, 18.78], [-1.49, 0.8, 18.77], [-4.48, 2.6, 7.34], [-4.48, 4.32, 9.12], [-2.98, 3.45, 9.12], [-4.48, 2.59, 10.71], [-4.48, 4.31, 12.34], [-2.99, 3.45, 12.34], [-4.48, 2.59, 13.97], [-4.48, 4.31, 15.59], [-2.98, 3.44, 15.57], [-4.49, 2.59, 17.24], [-4.47, 4.32, 18.85], [-3.0, 3.41, 18.78], [-5.97, -5.17, 7.34], [-5.97, -3.45, 9.12], [-5.97, 3.45, 9.12], [-0.0, 0.0, 10.71], [-5.98, -3.45, 12.34], [-5.98, 3.45, 12.34], [0.0, 0.0, 13.97], [-5.97, -3.46, 15.57], [-5.97, 3.44, 15.58], [-7.46, 2.59, 17.24], [-5.95, -3.48, 18.73], [-5.95, 3.46, 18.82], [-1.49, 2.6, 7.34], [-1.49, 4.32, 9.12], [-5.97, -1.72, 9.12], [-1.5, 2.59, 10.71], [-1.49, 4.31, 12.34], [-5.98, -1.73, 12.34], [-1.49, 2.59, 13.97], [-1.49, 4.31, 15.57], [-5.97, -1.73, 15.56], [-1.51, 2.57, 17.2], [-1.52, 4.28, 18.72], [-5.97, -1.75, 18.77], [-2.98, 5.19, 7.34], [-1.49, -0.86, 9.12], [-1.49, 6.04, 9.12], [-2.99, 5.18, 10.71], [-1.49, -0.86, 12.34], [-1.49, 6.04, 12.34], [-2.99, 5.18, 13.97], [-1.49, -0.87, 15.58], [-1.49, 6.03, 15.57], [-3.0, 5.16, 17.26], [-1.51, -0.88, 18.62], [-1.55, 6.05, 18.8], [-4.54, 3.27, 32.86], [-5.19, -2.01, 32.86], [-1.96, -1.38, 32.87], [-3.98, 0.4, 32.98], [-1.97, 4.13, 32.97], [-5.73, -4.65, 32.98], [-1.91, 1.69, 31.8], [-6.39, 0.82, 31.8], [-3.78, -0.69, 30.22], [-3.03, 4.49, 30.22], [-4.9, -3.92, 30.22], [-4.31, 2.08, 30.27], [-6.34, -1.61, 30.28], [-1.06, -0.6, 30.27], [-6.39, 0.82, 28.89], [-1.91, 1.68, 28.89], [-4.52, 3.18, 27.48], [-5.29, -1.98, 27.48], [-1.9, -1.32, 27.48], [-3.99, 0.39, 27.48], [-1.99, 4.13, 27.48], [-5.73, -4.65, 27.48], [-1.91, 1.68, 26.1], [-6.39, 0.82, 26.1], [-3.75, -0.74, 24.76], [-3.09, 4.51, 24.81], [-4.86, -3.9, 24.74], [-4.31, 2.08, 24.77], [-6.34, -1.62, 24.78], [-1.04, -0.59, 24.77], [-6.38, 0.77, 23.25], [-1.91, 1.73, 23.26], [-4.47, 2.62, 20.69], [-4.38, -2.41, 20.72], [-1.53, -1.02, 20.94], [-3.86, 0.1, 22.04], [-2.44, 4.28, 22.1], [-5.53, -4.54, 22.02], [-1.42, 2.39, 20.47], [-6.13, 0.02, 20.46]], "relaxed_positions_A": [[-4.48, -2.58, 7.34], [-4.48, -0.86, 9.12], [-2.98, -1.72, 9.12], [-4.48, -2.58, 10.71], [-4.48, -0.86, 12.34], [-2.99, -1.73, 12.34], [-4.48, -2.59, 13.97], [-4.48, -0.87, 15.58], [-3.0, -1.73, 15.6], [-4.47, -2.61, 17.29], [-4.49, -0.87, 18.8], [-2.96, -1.72, 18.9], [-5.97, 0.01, 7.34], [-5.97, 1.73, 9.12], [-4.48, 0.87, 9.12], [-5.98, 0.0, 10.71], [-5.98, 1.73, 12.34], [-4.48, 0.86, 12.34], [-5.98, 0.0, 13.97], [-5.98, 1.71, 15.58], [-4.48, 0.86, 15.6], [-5.98, -0.02, 17.27], [-5.99, 1.73, 18.79], [-4.51, 0.85, 18.82], [-2.98, 0.01, 7.34], [-2.98, 1.73, 9.12], [-1.49, 0.87, 9.12], [-2.99, 0.0, 10.71], [-2.99, 1.73, 12.34], [-1.49, 0.86, 12.34], [-2.99, 0.0, 13.97], [-2.99, 1.72, 15.58], [-1.5, 0.86, 15.58], [-3.01, -0.03, 17.29], [-3.01, 1.68, 18.81], [-1.49, 0.79, 18.81], [-4.48, 2.6, 7.34], [-4.48, 4.32, 9.12], [-2.98, 3.45, 9.12], [-4.48, 2.59, 10.71], [-4.48, 4.31, 12.34], [-2.99, 3.45, 12.34], [-4.48, 2.59, 13.97], [-4.48, 4.3, 15.59], [-2.99, 3.44, 15.59], [-4.49, 2.56, 17.28], [-4.47, 4.3, 18.86], [-3.0, 3.4, 18.82], [-5.97, -5.17, 7.34], [-5.97, -3.45, 9.12], [-5.97, 3.45, 9.12], [-0.0, 0.0, 10.71], [-5.98, -3.45, 12.34], [-5.98, 3.45, 12.34], [0.0, 0.0, 13.97], [-5.97, -3.45, 15.59], [-5.98, 3.44, 15.6], [-7.47, 2.57, 17.27], [-5.95, -3.49, 18.76], [-5.96, 3.45, 18.83], [-1.49, 2.6, 7.34], [-1.49, 4.32, 9.12], [-5.97, -1.72, 9.12], [-1.5, 2.59, 10.71], [-1.49, 4.31, 12.34], [-5.98, -1.73, 12.34], [-1.49, 2.59, 13.97], [-1.49, 4.3, 15.58], [-5.98, -1.73, 15.57], [-1.5, 2.57, 17.26], [-1.51, 4.26, 18.77], [-5.97, -1.77, 18.81], [-2.98, 5.19, 7.34], [-1.49, -0.86, 9.12], [-1.49, 6.04, 9.12], [-2.99, 5.18, 10.71], [-1.49, -0.86, 12.34], [-1.49, 6.04, 12.34], [-2.99, 5.18, 13.97], [-1.49, -0.87, 15.61], [-1.5, 6.03, 15.58], [-2.99, 5.14, 17.29], [-1.5, -0.89, 18.7], [-1.54, 6.03, 18.84], [-4.55, 3.34, 32.91], [-5.21, -1.94, 32.91], [-1.98, -1.32, 32.92], [-4.0, 0.47, 33.02], [-1.99, 4.19, 33.02], [-5.75, -4.58, 33.03], [-1.93, 1.75, 31.85], [-6.41, 0.89, 31.85], [-3.8, -0.62, 30.27], [-3.05, 4.55, 30.27], [-4.92, -3.86, 30.27], [-4.33, 2.15, 30.32], [-6.36, -1.55, 30.32], [-1.08, -0.53, 30.32], [-6.41, 0.88, 28.94], [-1.93, 1.75, 28.94], [-4.54, 3.24, 27.53], [-5.31, -1.91, 27.53], [-1.91, -1.26, 27.53], [-4.01, 0.46, 27.53], [-2.01, 4.19, 27.53], [-5.75, -4.58, 27.53], [-1.93, 1.75, 26.15], [-6.41, 0.89, 26.15], [-3.76, -0.68, 24.83], [-3.12, 4.58, 24.84], [-4.87, -3.83, 24.83], [-4.32, 2.14, 24.8], [-6.35, -1.55, 24.85], [-1.06, -0.54, 24.77], [-6.37, 0.8, 23.31], [-1.91, 1.83, 23.32], [-4.5, 2.59, 20.7], [-4.35, -2.42, 20.73], [-1.52, -0.94, 21.03], [-3.85, 0.1, 22.12], [-2.52, 4.36, 22.09], [-5.52, -4.48, 22.13], [-1.43, 2.4, 20.51], [-6.13, -0.01, 20.5]], "largest_force_eV_per_A": 0.043}, "notes_on_the_results": {"warnings": ["The joined cell has rearranged, moving an atom of Hf in Hf₅Ge₃ by 1.7 Å, and another search could end elsewhere.", "The crystals have begun to react or mix, and the values include that. These atoms have lost at least half of their shortest bonds to their own crystal, and are bonded to the other: 1 Hf of Hf₅Ge₃ (from Ge to B)."]}, "run_times": ["structure search with the learned potential PET-MAD and D3 (124 atoms): 352 s on 16 vCPUs (AMD EPYC).", "r²SCAN+rVV10 relaxation of a slab in our DFT code, 7 runs (40 to 124 atoms): 41 to 278 s each on 16 vCPUs (AMD EPYC, Intel Xeon).", "r²SCAN+rVV10 single point of a slab in our DFT code, 7 runs (40 to 124 atoms): 49 to 389 s each on 16 vCPUs (AMD EPYC, Intel Xeon)."]}